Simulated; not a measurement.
{"formula": "BaZr2F10", "space_group": "C2/c", "property": "point defect", "of": {"defect": "S on F's site", "site": ["F", "4e", 0, 0.7987, 0.25]}, "method": {"name": "r²SCAN supercell at one k-point, searched from several starting structures in PBEsol, corrected for its size, and set against HSE06's band edges", "program": "VASP 6.6.1, with our DFT code for the band edges and the permittivity, and pydefect 0.10.1 for the correction", "known_error": "Twenty-four acceptors' levels were 0.26 eV from measured ones on average, and mostly too deep; formation energies were 0.5 eV off for Schottky and Frenkel pairs, nearly all in halides, and a like calculation of neutral oxygen vacancies was 0.8 eV off."}, "notes": ["Only the nearest neighbours are listed, so longer bonds may be left out.", "The remaining notes are on the crystal's structure and ground state.", "The gap of a halide in r²SCAN is typically 25 to 35% too narrow, by our tests."], "caution": "Some of these results are doubtful; see the notes after them.", "values": {"stable_charges": null, "transition_levels": null, "formation_energy_with_fermi_level_at_valence_band_top_eV": null, "formation_energy_with_fermi_level_in_mid_gap_eV": null}, "structure": {"cell": {"a": 6.074, "b": 15.644, "c": 8.779, "beta": 106.65}, "sites": [["Ba", "4e", 0, 0.0699, 0.25], ["Zr", "8f", 0.1874, 0.3447, 0.0972], ["F", "4e", 0, 0.2988, 0.25], ["F", "4e", 0, 0.7987, 0.25], ["F", "8f", 0.1121, 0.3602, 0.5636], ["F", "8f", 0.1487, 0.2068, 0.0701], ["F", "8f", 0.194, 0.0552, 1.0001], ["F", "8f", 0.2412, 0.4328, 0.2663]], "relaxed_in": "r²SCAN", "starting_structure": "a measured one from the Crystallography Open Database"}, "ground_state": {"method": "r²SCAN", "program": "our DFT code", "energy_above_hull_meV_per_atom": 14, "magnetic_order": "none"}, "notes_on_the_results": {"notes": ["Charges from +3 to −1 were calculated, in a supercell of 78 atoms whose images lie 11.5 Å apart. There, at one mean-value k-point, away from Γ, VASP relaxed 17 defect structures with PBEsol, and then, with r²SCAN, the best at each charge that the defect held. A relaxation stops, often at its first step in the second functional, once it is predicted to gain under 4 meV more in the first or 8 meV in the second, and that gain is counted. One that runs out of steps may have up to 50 meV left. The size correction (after Kumagai and Oba) uses a static permittivity of 7.5 to 8.8 by axis. Of three sites it is on the one that is lowest at a charge of −1, by 0.24 and 0.52 eV in PBEsol. Its other charges were started only there, and on another site its levels may differ. Of the six sites that F has, only three were calculated.", "The band edges are HSE06's, by our DFT code, 8.3 eV apart. Aligned by the mean electrostatic potential, HSE06's valence-band top lies 1.04 eV below r²SCAN's, and its conduction-band bottom 0.49 eV above r²SCAN's, whose gap is 6.77 eV with the supercell's settings. Unless it is said below, a deep level stays put while those edges move, so its depth changes by that edge's shift.", "The defect's levels aren't settled, since at a charge of +3 and +2 the whole cell rearranged.", "The study goes on without counting those runs of the defect, so none of the numbers below is settled. That leaves no calculated state at a charge of +3 and +2, though one there may be stable. It may lie far lower, so any formation energy below may be far too high, and any charge beyond those that were calculated is a guess. As the Fermi level rises through the gap, the defect's charge goes from +1 to 0, then −1. (+1/0) lies 3.78 eV above the valence-band top and 4.51 eV below the conduction-band bottom. (0/−1) lies 4.46 eV above the valence-band top and 3.84 eV below the conduction-band bottom.", "At a charge of −1, it has 4 Zr at 2.55 to 3.00 Å and 6 F at 2.85 to 3.01 Å, where F had 2 Zr at 2.11 Å and 6 F at 2.68 to 3.16 Å, and lies 0.9 Å off the site. At a charge of 0, with one unpaired electron and 77% of the atoms' spin on one S, it has 4 Zr at 2.67 to 3.13 Å and 10 F at 2.73 to 3.16 Å, where F had 2 Zr at 2.11 Å and 8 F at 2.65 to 3.04 Å, and lies 0.9 Å off the site. At a charge of +1, it has 2 F at 1.92 to 1.97 Å, where F had 2 Zr at 2.11 Å (of which 2 Zr are now 2.64 to 2.76 Å away), and lies 1.5 Å off the site, and 5 F atoms have moved 0.6 to 0.7 Å off their sites.", "Formation energy, not settled: 2.40 eV with the Fermi level in mid-gap (−1.38 eV at the valence-band top and −1.44 eV at the conduction-band bottom), under the conditions of growth that favour the defect most, with chemical potentials, counted from the elements at 0 K, of 0.00 eV for S and −3.64 eV for F, in equilibrium with elemental S, solid ZrF₄ from the Materials Project and solid ZrS₃ from the Materials Project. Where the energy is below zero, the defect would form until it had moved the Fermi level. These energies put the crystal 14 meV per atom above its competing phases of other formulas, which is within the functional's error, so it is taken as level with them, which narrows the chemical potentials' range or fixes them.", "At a charge of −1 the defect can capture a hole from the valence-band top, which frees 4.46 eV. Its luminescence isn't settled, since its levels aren't, so these numbers are only for information. The atoms then move, by 4.7 amu^½ Å in mass-weighted distance, and give 1.60 eV to phonons, so the emission peaks at 2.86 eV. Of that relaxation, 0.57 eV is the correction for the cell's size, mostly for the ions' polarisation beyond it. The motion and its forces are only those within the cell. By the forces that set off that motion, the phonons' mean energy is 41 meV, and so the Huang–Rhys factor is 39. That makes the band 0.60 eV wide at half its height in the cold, and 0.74 eV at 300 K. The two states' parabolas cross 1.3 eV up, which is the classical barrier to capture without light. Any error in HSE06's gap passes into these energies.", "At a charge of +3 and +2 at least one starting structure didn't settle, or rearranged the whole cell, and is left out.", "These further numbers aren't settled. States at a charge of +3 and +2 aren't counted, since the whole cell rearranged. If they are counted, then by r²SCAN's own states, at +3, +2, +1, 0 and −1, (+3/+2) lies 3.28 eV above the valence-band top, and (+2/+1) lies 3.61 eV above the valence-band top."]}, "run_times": {"this_property": ["Our DFT code, r²SCAN single point (26 atoms, 24 k-points): 19 s on 4 vCPUs (AMD EPYC).", "Our DFT code, HSE06 single point with band energies (26 atoms, 12 k-points, bands at 2 k-points): 95 s on 16 vCPUs (AMD EPYC).", "Our DFT code, r²SCAN single point with band energies (26 atoms, 60 k-points, bands at 4 k-points): 10 s on 16 vCPUs (AMD EPYC).", "Our DFT code, r²SCAN DFPT Γ-point phonons, permittivity and Born charges with their ground state (26 atoms, 24 k-points, further k-points of its own for the field's response): 78 s on 16 vCPUs (AMD EPYC).", "pydefect, finite-size charge corrections, 20 runs: 2 to 3 s each on 4 vCPUs, summing to 47 s.", "Its runs, timed or not, include those on the perfect crystal, and any on an element, but not those behind its hull of competing phases."]}}